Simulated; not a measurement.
{"formula": "NbV3W2", "space_group": "Cmmm", "property": "optical response and colour of a metal", "method": {"name": "r²SCAN", "program": "dft", "known_error": "In our tests on 21 metals, its reflectance near 633 nm missed the measured one by 4 percentage points in the median, but by 19 to 28 in copper, TiN and AuAl₂, and in an earlier test by 38 in VN."}, "notes": ["The spectrum is that of independent particles, without local fields or spin–orbit coupling. The free electrons' damping isn't calculated, but taken as 0.1 eV. The transitions between bands are smeared by 0.1 eV, and their lifetimes, which would smooth peaks and dips, are left out.", "A reflectance is a flat surface's at normal incidence, and the colour is that of its mirror reflection in daylight. They and ε are means over polarisations. The film is free-standing and has that mean ε, and the sunlight is AM1.5G. The sphere is far smaller than the wavelength, and a value for a range is a mean over photon energy. The dip is the lowest clear local minimum from 390 to 750 nm, and its place is only rough.", "The lowest plasmon is taken as the first energy at which ε₁ rises through zero with an ε₂ under 2, or under 5 if that zero is sharp. The strongest peak of energy loss can lie far higher. Over 8 eV ε₁ often grazes zero, so the plasmon can be many eV wide, and another zero could have counted. Its energy hasn't been tested against measurement."], "structure": {"cell": {"a": 4.356, "b": 13.13, "c": 6.212}, "sites": [["Nb", "4i", 0, 0.1656, 0], ["V", "4k", 0, 0, 0.2552], ["V", "8n", 0, 0.3354, 0.2563], ["W", "2b", 0.5, 0, 0], ["W", "2c", 0.5, 0, 0.5], ["W", "4j", 0, 0.1668, 0.5]], "relaxed_in": "r²SCAN", "starting_structure": "a calculated one from the Alexandria database"}, "values": {"unscreened_plasma_energy_of_free_electrons_eV": 6.53, "least_unscreened_plasma_energy_over_polarisations_eV": 6.17, "polarisation_of_plasmon_and_onset": "along c", "lowest_plasmon_eV": 11.41, "interband_onset_eV": null, "reflectance_percent": {"450 nm": 56, "550 nm": 57, "633 nm": 56, "650 nm": 55}, "permittivity_at_633_nm": {"ε1": 2.7, "ε2": 26}, "dip_in_reflectance": {"wavelength_nm": 400, "reflectance_percent": 54}, "interband_ε2": {"0.5 eV": 60, "0.75 eV": 23, "1 eV": 19, "1.25 eV": 22, "1.5 eV": 21, "2 eV": 26, "3 eV": 21, "5 eV": 21}, "colour_CIELAB": {"L*": 80, "a*": -1, "b*": 1, "C*": 1}, "sunlight_absorbed_by_an_opaque_piece_percent": 35, "daylight_through_a_10_nm_film_percent": 17, "width_of_hyperbolic_range_eV": 0.0, "absorption_of_a_small_sphere_in_water_um2_per_um3": {"400 to 700 nm": 11, "700 to 1350 nm": 5.1}, "mean_interband_ε2_from_800_to_2500_nm": 25}, "ground_state": {"method": "r²SCAN", "program": "dft", "energy_above_hull_meV_per_atom": 62, "magnetic_order": "none"}, "notes_on_the_results": {"notes": ["The free electrons' plasma energy is 6.53 eV (6.4 along a, 6.2 along b and 7.0 along c). The plasmon is given for light polarised along c, where the crystal conducts best. That polarisation's ε₁ first rises through zero at 1.62 eV, but with an ε₂ of 22 that is too damped to count as a plasmon. The lowest zero that is sharp, or has little loss, is the plasmon at 11.41 eV.", "Up to 8 eV, the mean ε₂ of the transitions between bands has local peaks of 26 at 2.1 eV and 24 at 4.8 eV. For light polarised along c, the ε₂ of the transitions between bands is already over 1 at 0.3 eV, the lowest energy that is looked at, so no onset is given. A clear window, in which it stays under 1 just above the plasmon, is looked for only where the plasmon lies under 5 eV.", "At 633 nm, depending on the polarisation, it reflects 55% along a, 55% along b and 58% along c, a contrast of 2 points by the unrounded values.", "Between 0.5 and 5 eV, a small sphere of it in water absorbs with its most prominent peak at 4.36 eV, where its cross-section for each volume is 31 μm² per μm³ and ε is −2.5 + 15i for the polarisation that absorbs most. The sphere's plasmon needs ε₁ near −3.5 and a small ε₂.", "From 1.63 eV to 1.77 eV, ε₁ is negative for one polarisation and positive for another, and that is the widest of several such stretches. But to count as hyperbolic it has to be larger in size than ε₂ in both, and no such range is 0.05 eV wide. Within that stretch it comes nearest at 1.71 eV, where ε is −1.9 + 21i along a, −1.4 + 21i along b and 2.3 + 24i along c."]}, "run_times": {"this_property": ["r²SCAN single point with independent-particle optics (12 atoms, 320 k-points, 80-point k-mesh for the optics, 199 bands, k·p interpolation between the k-points): 3.6 min on 4 vCPUs (Intel Xeon)."]}}